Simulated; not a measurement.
{"formula": "Sc4CuZn", "space_group": "P4/mmm", "property": "Bader charges", "method": {"name": "r²SCAN, with Bader's analysis of the density", "program": "our DFT code", "known_error": "In our tests on over 100 crystals, our DFT code's and VASP's mean charges of an element differed by 0.01 e in the median, and by about 0.3 e at most, in perchlorates, where our DFT code's match a calculation with all the electrons."}, "notes": ["A Bader charge is not an oxidation state: in a salt it's usually smaller, and in an alloy it also counts how the atoms share the space.", "Our own script averages the atoms' charges, and gives any maximum of the density on a bond between two like atoms of a non-metal or metalloid to those atoms.", "Electrons between the atoms, as in an electride, count as an atom's unless the density has a maximum there.", "The remaining notes are on the crystal's structure and ground state.", "r²SCAN can give a metal moments that are too large, or that the real one lacks, and can choose the wrong order."], "caution": "Some of these results are doubtful; see the notes after them.", "values": {"mean_charges_e": {"Sc": null, "Cu": -1.83, "Zn": -1.69}, "mean_basin_volumes_Å3": {"Sc": 15.9, "Cu": 25.9, "Zn": 27.2}, "electrons_outside_the_atoms_per_formula_unit": null}, "structure": {"cell": {"a": 3.271, "c": 11.327}, "sites": [["Sc", "2g", 0, 0, 0.3471], ["Sc", "2h", 0.5, 0.5, 0.1411], ["Cu", "1a", 0, 0, 0], ["Zn", "1d", 0.5, 0.5, 0.5]], "relaxed_in": "r²SCAN", "starting_structure": "a calculated one from the Alexandria database"}, "ground_state": {"method": "r²SCAN", "program": "our DFT code", "energy_above_hull_meV_per_atom": 59, "magnetic_order": "ferromagnetic", "kind_of_order_is_decided_in_this_method": false}, "notes_on_the_results": {"notes": ["The density has maxima away from the nuclei, whose 0.54 electrons per formula unit belong to no atom.", "Some are so faint that a small change of the density could remove them. Sc has +1.02 e with them and about +0.88 without, so its charge is not settled.", "The basins leave out 4% of the cell, where the density is under 0.001 electrons per bohr³ or belongs to no atom.", "The remaining notes are on the crystal's structure and ground state.", "The magnetic order is undecided, since the lowest states are too close to rank with confidence."]}, "run_times": {"this_property": ["Our DFT code, r²SCAN single point with Bader charges (6 atoms, 1,024 k-points, spin-polarised): 79 s on 4 vCPUs (AMD EPYC)."]}}